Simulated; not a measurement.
{"step": "H in the O vacancy + H on a nearby anion → the vacancy + H₂, in a cell of charge +2", "site": "a vacancy of O", "place": "1.8 Å into the amorphous Al₂O₃ from interface 1, the upper As-terminated (001) face of GaAs under Al₂O₃", "stack": "Al₂O₃ on As-terminated GaAs(001)", "series": ["the reactions of one O vacancy (at O189, a vacancy of O) in a stack of Al₂O₃ on As-terminated GaAs(001), by the reagent"], "model": "The clean cell has 242 atoms and is 11.3 × 11.3 Å in the plane. It repeats 19 Å of GaAs and 12 Å of amorphous Al₂O₃, with no vacuum. The cell is a periodic stack of 19 Å of GaAs(001), at its own r²SCAN lattice in the plane, and 12 Å of amorphous Al₂O₃, of about 3.1 g/cm³. The channel's two faces have 12 As–Al and 4 As–H bonds, and 4 As–As between their own atoms. The film has just enough oxygen to close every shell. The learned potentials NEP89 and PET-MAD melted the film and cooled it over about 110 ps, with restraints that kept the faces' chosen bonds, the layers and a small dipole, and kept it from crystallising. It was chosen from several such quenches for a clean gap and a weak field in the channel, in r²SCAN. r²SCAN made and undid 24 defects in it, to let it settle, and relaxed its atoms and its period. A real interface has many local structures, and this is only one model. Its faces' As was allowed to bond to the film's metal but not to O, which sets a large dipole. Eight As atoms there are threefold. In HSE06 the film's bands, and probably its defects' levels with them, lie 1.0 eV lower against the channel than on a cation-terminated (001) face, and the barrier for electrons is 0.4 eV in place of 1.4. Measured barriers are nearer the latter.", "method": "Plane-wave PAW DFT in our DFT code, with waves that fade out about a cutoff of 510 eV and end at 561, the one k-point (¼, ¼, ¼) and 0.01 eV of Gaussian smearing. A model of springs sketched routes for this step, with its possible partners and the sides from which they meet. A learned potential followed those, and proposed 4 routes. The meta-GGA r²SCAN took a single point at each one's top, and relaxed the ends of each, with all atoms free in a fixed lattice. It ran a climbing-image nudged elastic band of five inner images on 1 of them. That path dipped under an end, so it was run again from the dip. The values in the screened hybrid HSE06 and the double range-separated hybrid HISS are single points on r²SCAN's structures. A charge's periodic images are removed by this study's own solution of Komsa and Pasquarello's model for layered dielectrics. A band edge is the bulk's in the same functional, lined up by the potential in its layer. Every functional's start, top and end were solved with a search for lower electronic states. This is one step at one site of one model, and another mechanism can be lower. The energies have no vibrations, tunnelling or temperature.", "known_errors": "Against 10 measured activation energies of H₂'s reaction with dangling bonds and of the H's loss, with zero-point terms, HSE06 was 0.35 eV off on average (16% of their size). That missed our marks, but beat predicting no change between like cases. The others' mean misses were: HISS 0.36 eV (17%), r²SCAN 0.39 eV (18%). At the Si and Ge of a channel, its barriers counted from H₂ in the gas were on average 0.33 eV too low (21%), and its energies to free an H atom 0.48 eV too high (18%). Some of the measured barriers count from H₂ dissolved in the oxide, which could move that first error by 0.1 eV (6%) either way. Those are all in Si, SiGe, SiC or SiO₂, and no other material's, passivant's or step's energy was checked. In 162 cases drawn at random, a wider search from another seed found a top over 0.1 eV lower in r²SCAN for 11, by up to 1.05 eV (65% of its barrier). In 124 cases, VASP's r²SCAN barrier on the same structures differed by 0.01 eV on average (0.9%).", "notes": ["The hybrids' values are single points on r²SCAN's path.", "In r²SCAN throughout the step a carrier stays in the stack's own bands, or on atoms further from the site, so the reacting atoms have another charge than the cell's, and the energies have no correction.", "In HSE06 and HISS the start has spin or a change of bonds elsewhere in the stack. Its energy then depends on this thin cell, so no barrier or reaction energy uses it.", "In HSE06 and HISS the top has a hole in the stack's own bands, or on atoms further from the site. Its energy then may depend on this thin cell, so no barrier or reaction energy uses it.", "In HSE06 the end has a hole in the stack's own bands, or on atoms further from the site. Its energy then may depend on this thin cell, so no barrier or reaction energy uses it.", "In HISS the end has spin or a change of bonds elsewhere in the stack. Its energy then depends on this thin cell, so no barrier or reaction energy uses it.", "In r²SCAN the start is lower with more unpaired spins than the path had, and has that state's energy, without a relaxation of its own.", "In r²SCAN the top is lower with more unpaired spins than the path had, and has that state's energy, without a relaxation of its own.", "In r²SCAN the end is lower with more unpaired spins than the path had, and has that state's energy, without a relaxation of its own."], "conventions": "The reaction energy is the end's less the start's. Each is this route's own local minimum, with the reactants or the products side by side, and their lowest form can lie well under it. Atoms keep their numbers in the clean stack, but for added ones and the site's own H, which follow those, and z runs across the layers. Each near atom is given in one periodic image, so a bond may cross the cell's edge. An IAO charge is an atom's charge in our DFT code's intrinsic atomic orbitals. This thin cell's gap is wider than the bulk's, so it can hold a carrier on atoms that it would leave in a thick layer.", "bonds_in_r²SCAN": {"broken": ["O126–Al213", "O188–H244", "Al192–H243"], "formed": ["O126–Al192", "O188–Al242", "H243–H244"]}, "barrier_eV": {"r²SCAN": 0.79}, "reverse_barrier_eV": {"r²SCAN": 2.39}, "reaction_energy_eV": {"r²SCAN": -1.6}, "paths": {"r²SCAN": {"note": "These energies are of the electronic state that the band followed. With the atoms unmoved, the search for lower states lowered the start by 0.24 eV and the end by 0.18 eV. Only the start, top and end were searched.", "distance_along_it_angstrom": [0.0, 2.25, 3.74, 5.44, 6.49, 8.43, 10.53], "uncorrected_energy_eV": [0.0, 0.62, -0.48, -0.61, -0.87, -1.19, -1.66], "lengths_angstrom": {"Al119–H243": [2.3, 2.52, 2.41, 2.34, 2.25, 2.58, 3.43], "O126–Al192": [3.49, 3.2, 3.25, 2.17, 1.83, 1.84, 1.84], "O126–Al213": [1.86, 1.87, 1.87, 1.99, 2.9, 2.9, 2.88], "O188–Al242": [2.99, 1.98, 1.88, 1.92, 1.92, 1.89, 1.89], "O188–H244": [1.0, 1.01, 2.35, 2.36, 2.39, 2.71, 2.94], "Al192–H243": [1.69, 3.09, 3.33, 3.08, 3.12, 3.01, 3.29], "Al242–H243": [2.86, 2.68, 2.3, 2.34, 2.23, 2.13, 2.69], "H243–H244": [2.56, 1.55, 0.77, 0.77, 0.78, 0.77, 0.75]}}}, "hydrogen's_vibrations_in_r²SCAN": {"moving_atoms_with_all_others_held": ["H243", "H244"], "harmonic_modes_per_cm": {"start": [673, 874, 882, 1270, 1508, 2958], "top": [649, 886, 963, 1059, 1448, 2841], "end": [250, 266, 406, 435, 469, 4250]}, "note": "The top's unstable mode needs atoms that are held here, so it isn't among these, and the top's zero-point term keeps a mode too many.", "zero_point_energy_to_add_eV": {"barrier": {"H": -0.02, "D": -0.014}, "reverse_barrier": {"H": 0.11, "D": 0.078}, "reaction_energy": {"H": -0.13, "D": -0.092}}}, "rates": {"about": "Estimates as (kT/h) exp(−barrier/kT), with any zero-point term above, and with no entropy or tunnelling. They are for atoms that already lie as at that end, so the supply of a reactant isn't in them. A barrier under 0.15 eV has none, nor has a path with no top between its ends, or an end that is held or that lies over a dip. The isotope ratio is from the harmonic partition functions of the modes above. An error of 0.1 eV is a factor of 18 at 125 °C, and of 6 at 400 °C.", "forward at 125 °C": {"log10_per_second": {"r²SCAN": 3.2}, "rate_over_that_with_D_for_every_moving_H": 1.2}, "forward at 400 °C": {"log10_per_second": {"r²SCAN": 7.4}, "rate_over_that_with_D_for_every_moving_H": 1.1}, "reverse at 125 °C": {"log10_per_second": {"r²SCAN": -18.7}, "rate_over_that_with_D_for_every_moving_H": 0.8}, "reverse at 400 °C": {"log10_per_second": {"r²SCAN": -5.6}, "rate_over_that_with_D_for_every_moving_H": 1.0}}, "electrons_in_HSE06": {"gap of GaAs, eV": 1.25, "start": {"iao_charges": {"H243": -0.27, "H244": 0.4, "Al119": 0.92, "Al242": 0.57, "Al192": 0.95, "O188": -0.76}, "hirshfeld_spins": {"As104": 0.54, "As3": 0.4, "As6": 0.36}}, "top": {"iao_charges": {"H243": -0.31, "H244": 0.39, "Al119": 0.9, "Al242": 0.66, "Al192": 1.05, "O188": -0.74}, "hirshfeld_spins": {"As3": 0.27, "As6": 0.24, "As104": -0.12}}, "end": {"iao_charges": {"H243": 0.02, "H244": 0.01, "Al119": 0.91, "Al242": 0.69, "Al192": 1.16, "O188": -0.86}, "hirshfeld_spins": {"As104": 0.47, "As3": -0.4, "As6": -0.36}}}, "ends_in_r²SCAN": {"start": [{"atom": "H243", "bonds_angstrom": {"Al192": 1.69}}, {"atom": "H244", "bonds_angstrom": {"O188": 1.003}}, {"atom": "Al119", "bonds_angstrom": {"O241": 1.813, "O164": 1.819, "O238": 1.847, "Al242": 2.461}, "bond_angles_degrees": [88.0, 93.8, 98.4, 120.6, 122.4, 129.5]}, {"atom": "Al242", "bonds_angstrom": {"O155": 1.773, "As100": 2.326, "Al119": 2.461}, "bond_angles_degrees": [93.9, 108.0, 144.1]}, {"atom": "Al192", "bonds_angstrom": {"H243": 1.69, "O218": 1.734, "O164": 1.837, "As103": 2.453}, "bond_angles_degrees": [88.1, 92.9, 108.2, 114.1, 120.1, 132.8]}, {"atom": "O188", "bonds_angstrom": {"H244": 1.003, "Al134": 1.858, "Al144": 1.906}, "bond_angles_degrees": [100.1, 102.5, 131.7]}], "end": [{"atom": "H243", "bonds_angstrom": {"H244": 0.749}}, {"atom": "H244", "bonds_angstrom": {"H243": 0.749}}, {"atom": "Al119", "bonds_angstrom": {"O241": 1.824, "O164": 1.849, "O238": 1.881, "Al242": 2.604}, "bond_angles_degrees": [91.6, 93.0, 97.5, 112.3, 120.2, 134.9]}, {"atom": "Al242", "bonds_angstrom": {"O155": 1.817, "O188": 1.885, "As100": 2.475, "Al119": 2.604}, "bond_angles_degrees": [90.7, 94.6, 109.2, 110.9, 112.6, 130.7]}, {"atom": "Al192", "bonds_angstrom": {"O218": 1.765, "O164": 1.833, "O126": 1.838, "As103": 2.525}, "bond_angles_degrees": [106.6, 106.8, 109.1, 110.2, 111.0, 113.0]}, {"atom": "O188", "bonds_angstrom": {"Al134": 1.813, "Al242": 1.885, "Al144": 1.947}, "bond_angles_degrees": [115.1, 120.2, 124.1]}]}, "near_atoms_in_r²SCAN_angstrom": {"start": {"H244": [-0.03, 0.28, 0.19], "O188": [0.22, 0.82, -0.62], "H243": [0.68, -2.1, -0.43], "O170": [2.08, 0.01, 1.15], "Al242": [-1.57, -1.18, -1.94], "Al134": [-0.81, 2.35, -0.42], "Al144": [2.11, 0.56, -0.62], "O201": [-0.9, 2.26, 1.35], "O228": [-0.85, -0.49, 1.63], "Al226": [-0.27, -2.03, 2.11], "Al114": [-1.8, 0.86, 1.98], "O155": [-3.0, -0.58, -1.09], "Al165": [2.63, -1.75, 0.81], "O186": [3.08, -0.85, -0.94], "Al119": [-1.35, -3.18, -0.52], "O129": [1.47, -2.38, 2.14], "O241": [-1.49, -3.04, 1.28], "O112": [0.26, 3.77, -0.61], "O237": [3.07, 2.04, -0.48], "O218": [2.69, -3.34, -0.11], "As101": [1.76, 1.58, -3.5], "Al192": [1.3, -3.51, -1.14], "As100": [-1.67, -0.44, -4.15], "Al206": [-4.18, -1.89, -0.64], "O164": [-0.13, -4.52, -0.59], "O238": [-3.16, -3.46, -0.76], "Al124": [-3.16, -2.96, 1.93], "Ga93": [0.41, 0.45, -5.21], "Al128": [-0.61, 5.24, 0.13], "Al230": [4.46, -3.51, -0.07], "O126": [3.0, 4.79, -0.88], "As103": [1.83, -4.11, -3.46], "Al210": [-3.66, -5.04, -0.17], "O168": [4.62, -4.82, -1.32], "Al213": [3.52, -5.63, -2.42]}, "top, those over 0.1 Å from the start": {"H244": [0.0, 0.0, 0.0], "O188": [-0.19, 0.53, -0.84], "H243": [0.27, -1.46, 0.46], "O170": [2.05, 0.17, 0.99], "Al242": [-1.25, -0.91, -1.68], "Al134": [-0.88, 2.24, -0.44], "Al144": [2.27, 0.62, -0.85], "O201": [-0.82, 2.05, 1.32], "O228": [-1.41, -0.74, 2.36], "Al114": [-1.9, 0.83, 2.07], "O155": [-2.85, -0.54, -0.95], "Al165": [2.53, -1.63, 0.82], "O186": [3.16, -0.83, -1.01], "O129": [1.54, -2.23, 2.27], "O112": [0.2, 3.65, -0.63], "O237": [3.12, 2.14, -0.55], "O218": [2.46, -3.17, -0.22], "As101": [1.74, 1.48, -3.43], "Al192": [1.28, -3.75, -1.34], "As100": [-1.65, -0.61, -4.0], "O238": [-3.1, -3.39, -0.85], "Ga93": [0.37, 0.28, -5.14], "Al128": [-0.68, 5.18, 0.07], "Al230": [4.32, -3.41, -0.12], "O126": [2.88, 4.85, -0.91], "As103": [1.83, -4.21, -3.62], "Al210": [-3.69, -4.95, -0.25], "O168": [4.45, -4.73, -1.37]}, "end, those over 0.1 Å from the start": {"H244": [1.41, -1.04, -2.8], "O188": [0.03, 0.76, -0.94], "H243": [1.12, -1.71, -2.62], "O170": [1.94, 0.1, 1.08], "Al242": [-1.06, -0.7, -1.4], "Al134": [-0.87, 2.26, -0.45], "Al144": [1.96, 0.67, -0.72], "O201": [-0.9, 2.15, 1.32], "O228": [-1.23, -0.64, 2.02], "Al114": [-1.93, 0.86, 1.99], "O155": [-2.78, -0.42, -0.89], "Al165": [2.61, -1.6, 0.78], "O186": [3.12, -0.66, -0.91], "Al119": [-1.14, -3.13, -0.45], "O241": [-1.43, -3.16, 1.35], "O112": [0.14, 3.74, -0.59], "O237": [2.91, 2.21, -0.52], "O218": [2.59, -3.17, -0.2], "Al192": [1.75, -4.5, -1.0], "As100": [-1.56, -0.61, -3.82], "Al206": [-4.04, -1.75, -0.66], "O164": [-0.03, -4.6, -0.54], "O238": [-2.98, -3.31, -0.81], "Ga93": [0.37, 0.32, -5.11], "Al128": [-0.72, 5.21, 0.12], "Al230": [4.42, -3.36, -0.09], "O126": [2.51, 5.24, -0.49], "As103": [1.84, -4.25, -3.51], "Al210": [-3.67, -4.87, -0.26], "O168": [4.41, -4.74, -1.4], "Al213": [3.87, -5.39, -2.94]}}, "other_routes_in_r²SCAN": ["Its start relaxed to quite another structure.", "Its start relaxed to quite another structure.", "Its start relaxed to quite another structure."], "run_times": ["r²SCAN relaxation in our DFT code (242 atoms): 146 s on 16 vCPUs (AMD EPYC).", "r²SCAN single point with a search for lower states in our DFT code, 4 runs (242 to 243 atoms): 100 to 1,365 s each on 32 vCPUs (AMD EPYC, Intel Xeon).", "sketches of the reaction's routes from a model of springs: 4 s on 2 vCPUs (AMD EPYC).", "searches for saddles and their ends with a learned potential, and not DFT (243 atoms): 78 s on one shared H100.", "r²SCAN single point in our DFT code, 4 runs (243 atoms): 140 to 505 s each on 16 vCPUs (AMD EPYC, Intel Xeon).", "r²SCAN relaxation of a reaction's end in our DFT code, 10 runs (243 atoms): 91 to 1,222 s each on 16 vCPUs (AMD EPYC, Intel Xeon).", "r²SCAN elastic band in our DFT code, 2 runs (243 atoms): 2,134 to 2,527 s each on 32 vCPUs (AMD EPYC 9755, Intel Xeon).", "HSE06 single point with a search for lower states in our DFT code, 3 runs (243 atoms): 1,866 to 4,702 s each on 32 vCPUs (AMD EPYC, Intel Xeon).", "HSE06 single point with a search for lower states in our DFT code (242 atoms): 46 s on one H100.", "HISS single point with a search for lower states in our DFT code, 3 runs (243 atoms): 2,024 to 6,064 s each on 32 vCPUs (AMD EPYC, Intel Xeon).", "HISS single point with a search for lower states in our DFT code (242 atoms): 61 s on one H100.", "r²SCAN displacements of hydrogen in our DFT code, 3 runs (243 atoms): 627 to 885 s each on 16 vCPUs (AMD EPYC 9755, Intel Xeon 6975P-C)."]}